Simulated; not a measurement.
{"title": "On LaF₃(0001), Ga(NMe₂)₃ hands one NMe₂ to one La atom, and leaves with one of the surface's halogen atoms", "sort": "barrier of a ligand exchange", "process": "A model of a step in thermal atomic layer etching. Materials and reagents are varied systematically, so this pair needn't be a known or workable etch.", "equation": "F* + Ga(NMe₂)₃ → NMe₂* + GaF(NMe₂)₂", "notation": "A star marks what is bound to the surface. Each gas is the one written molecule, though some would condense or form dimers, as those of Al and Ga do strongly. NMe₂ is dimethylamide.", "surface": "LaF₃(0001). The reacting atom is one of the top La atoms, chosen for its low coordination. It starts with 9 F as neighbours, of which no F is terminal. Only paths that hand the ligand to that atom were searched.", "series": [{"series": "On fluorides and fluorinated surfaces, Ga(NMe₂)₃ hands one NMe₂ to a metal atom, and leaves with one of the surface's halogen atoms", "what_changes": "the surface", "here": "LaF₃(0001)"}, {"series": "On LaF₃(0001), a reagent hands one NMe₂ to one La atom, and leaves with one of the surface's halogen atoms", "what_changes": "the reagent", "here": "Ga(NMe₂)₃"}, {"series": "On LaF₃(0001), M(NMe₂)₃ hands one NMe₂ to one La atom, and leaves with one of the surface's halogen atoms", "what_changes": "the central atom M", "here": "Ga"}, {"series": "On LaF₃(0001), GaL₃ hands one L to one La atom, and leaves with one of the surface's halogen atoms", "what_changes": "the ligand L", "here": "NMe₂"}], "method": {"slab": "The slab was cut from the crystal, at r²SCAN+rVV10's lattice, as a stoichiometric and nonpolar one whose ending the learned potential PET-MAD chose. Both its sides were relaxed in r²SCAN+rVV10 before its lowest atoms were held. For this record DFT relaxed all but the 24 held atoms of the slab's 108 (La₂₇F₈₁), in a periodic cell of 12.39 by 12.39 Å at 60° (1.33 nm²) that is 27.5 Å high.", "dft": "Plane-wave PAW DFT, with a cutoff of 570 eV (around which the plane waves fade out), the Γ point alone, Gaussian smearing of 0.02 eV and a dipole correction. Each gas is one molecule in a box, at the same cutoff. Structures were converged on r²SCAN+rVV10's own forces, to 0.03 eV/Å unless a doubt says otherwise, by our optimiser, in which a learned potential only chooses the next point. Each energy is then a single point with a search for lower electronic states, magnetic ones included. The values in HSE06-D3(BJ), rev-vdW-DF2, RPBE and ωB97M-V are such single points on r²SCAN+rVV10's structures, and not those methods' own minima or saddles. RPBE has no dispersion term, so can put a state that dispersion binds, as it does a large adsorbed molecule, far too high.", "search": "Paths were searched with the potential PET-MAD (PET-MAD-S 1.6, learned from r²SCAN without spin), with D3(BJ) added. From 48 choices of reacting atoms it relaxed 257 poses with the bonds half made, tried to climb from 47 of them to saddles, and drove the bonds from 20 other starts, and found 32 paths, repeats included. The choices were of these sorts: Ga goes to a bridging F of the same La atom; Ga goes to a bridging F that isn't bonded to that La atom. One of the lowest paths was then tried in DFT. Each saddle has a negative curvature in DFT, and was followed down on both sides. A lower path, or another reaction altogether, may exist. Any barrier between the gas and the path's start wasn't searched for in DFT. Where a path's products lie above its saddle, it was ranked mostly by their energy in the potential. The potential also searched for deeper bound states, from about 30 starts in which the ligand had already passed. By the potential, none was deep enough for its rise to the products to exceed the path's largest.", "zero_point_terms": "They are harmonic, from the vibrations of 16 atoms at and around the reacting bonds, with all the others held. None is given for a value whose free molecule isn't wholly among those atoms.", "warnings": "The optimiser's points go through the program's interface for dynamics, which can warn of a trajectory's energy whenever the search jumps to an unrelated structure. A real change of electronic state at a given structure shows against its single point, and is then listed as a doubt."}, "known_errors": ["This sort missed our check against the temperatures at which chlorosilanes begin to exchange Cl for F on fluoride powders, which tests only an order. Over 14 cases, the path's highest point over the free reagent in r²SCAN+rVV10 put 16 of 22 like pairs (73%) in the measured order, where the mark was 75% and chance gives 50%. No other reagent or sort of surface was tested. Si(CH₃)₄, which doesn't react, lay above SiCl₄ on 5 of the 5 fluorides that have both values, where the mark was 5 of 6. No single step's measured barrier was found.", "A search with twice the effort and another seed led DFT to a highest saddle or a product over 0.1 eV lower in 8 of 28 repeated cases (by up to 1.19 eV), and to another sort of outcome in 3. On bare oxides alone, it found a lower one in 4 of 7. A finer k-mesh changed 14 cases' energies by 0.003 eV on average (0.4% of their mean size), and by at most 0.01.", "Molecules and crystals passed our check of the changes between like cases, against measured or tabulated enthalpies, which include the vibrations that these energies lack. r²SCAN+rVV10's mean errors, with their shares of the enthalpies' mean size, were 0.17 eV (5%) for 19 sublimations of halides, 0.10 eV (9%) for 13 gaseous dimers and adducts, 0.31 eV (33%) for 9 gas reactions that each exchange two to four F for Cl (half of it from InF₃ alone) and 0.33 eV (35%) for 4 reactions that form gaseous acetylacetonates. In the first two groups its values mostly lie above the enthalpies. On r²SCAN+rVV10's structures the four shares were 4, 8, 50 and 52% in HSE06-D3(BJ); 11, 10, 39 and 46% in rev-vdW-DF2; 43, 42, 41 and 53% in RPBE; 4, 5, 35 and 24% in ωB97M-V.", "Energies are electronic ones, extrapolated to no smearing, with no zero-point, thermal or entropy terms and no spin–orbit coupling. They hold for this slab and coverage, and the slab's size wasn't varied for this case."], "reacting_bonds": {"site_and_mechanism": "Ga goes to a bridging F that isn't bonded to that La atom", "bonds_to_form": ["N128–La27", "Ga109–F97"], "bonds_to_break": ["Ga109–N128"]}, "outcome": "One saddle was found on the path. The step's largest rise is from the path's start to the products apart.", "values": [{"quantity": "barrier", "definition": "The energy of the saddle less that of the path's start.", "eV": {"r²SCAN+rVV10": 1.65, "HSE06-D3(BJ)": 1.7, "rev-vdW-DF2": 1.58, "RPBE": 1.53, "ωB97M-V": 1.75}, "agreement": "The slab's 4 methods with dispersion span 0.17 eV, or 10% of r²SCAN+rVV10's value.", "zero_point_term_to_add_eV": {"r²SCAN+rVV10": -0.07}}, {"quantity": "saddle's energy from the gas", "definition": "The energy of the saddle less that of the reactants apart. It's negative where the saddle lies below the gas's level.", "eV": {"r²SCAN+rVV10": -0.21, "HSE06-D3(BJ)": -0.2, "rev-vdW-DF2": 0.13, "RPBE": 1.87, "ωB97M-V": -0.15}, "agreement": "The slab's 4 methods with dispersion disagree on the sign, and span 0.34 eV, or 162% of r²SCAN+rVV10's value. RPBE, without dispersion, has the opposite sign to r²SCAN+rVV10."}, {"quantity": "reverse barrier", "definition": "The energy of the saddle less that of the path's end.", "eV": {"r²SCAN+rVV10": 0.15, "HSE06-D3(BJ)": 0.25, "rev-vdW-DF2": 0.18, "RPBE": 0.37, "ωB97M-V": 0.11}, "agreement": "The slab's 4 methods with dispersion span 0.14 eV, or 93% of r²SCAN+rVV10's value.", "zero_point_term_to_add_eV": {"r²SCAN+rVV10": 0.0}}, {"quantity": "largest rise", "definition": "Each method's own largest rise from one state to a later one, between the reactants and the products, among the states that it calculated. In r²SCAN+rVV10 it's from the path's start to the products apart.", "eV": {"r²SCAN+rVV10": 3.01, "HSE06-D3(BJ)": 2.98, "rev-vdW-DF2": 2.61, "RPBE": 1.87, "ωB97M-V": 3.06}, "agreement": "The slab's 4 methods with dispersion span 0.45 eV, or 15% of r²SCAN+rVV10's value."}, {"quantity": "adsorption energy", "definition": "The energy of the path's start less that of the reactants apart. It's negative where the gas binds. That state is a chemically bound adduct, with Ga109–F97 formed. Only places near the reacting sites were searched.", "eV": {"r²SCAN+rVV10": -1.86, "HSE06-D3(BJ)": -1.9, "rev-vdW-DF2": -1.45, "RPBE": 0.34, "ωB97M-V": -1.9}, "agreement": "The slab's 4 methods with dispersion agree on the sign, and span 0.45 eV, or 24% of r²SCAN+rVV10's value. RPBE, without dispersion, has the opposite sign to r²SCAN+rVV10."}, {"quantity": "reaction energy", "definition": "The energy of the products apart less that of the reactants apart. It's negative where the step releases energy. The surface after was relaxed from this path's end, and may not be in its lowest form.", "eV": {"r²SCAN+rVV10": 1.15, "HSE06-D3(BJ)": 1.08, "rev-vdW-DF2": 1.16, "RPBE": 1.55, "ωB97M-V": 1.17}, "agreement": "The slab's 4 methods with dispersion agree on the sign, and span 0.09 eV, or 8% of r²SCAN+rVV10's value. RPBE, without dispersion, has the same sign as r²SCAN+rVV10."}, {"quantity": "reaction energy before anything leaves", "definition": "The energy of the path's end less that of the reactants apart.", "eV": {"r²SCAN+rVV10": -0.36, "HSE06-D3(BJ)": -0.45, "rev-vdW-DF2": -0.05, "RPBE": 1.5, "ωB97M-V": -0.26}, "agreement": "The slab's 4 methods with dispersion agree on the sign, and span 0.40 eV, or 111% of r²SCAN+rVV10's value. RPBE, without dispersion, has the opposite sign to r²SCAN+rVV10."}, {"quantity": "desorption energy of what leaves", "definition": "The energy of the products apart less that of the path's end. It includes the surface's relaxation afterwards, and no barrier to it was searched for.", "eV": {"r²SCAN+rVV10": 1.51, "HSE06-D3(BJ)": 1.53, "rev-vdW-DF2": 1.21, "RPBE": 0.04, "ωB97M-V": 1.42}, "agreement": "The slab's 4 methods with dispersion agree on the sign, and span 0.32 eV, or 21% of r²SCAN+rVV10's value. RPBE, without dispersion, has the same sign as r²SCAN+rVV10."}, {"quantity": "reaction energy once the surface has settled", "definition": "The same equation's energy, with the surface after in the lowest form that a separate search found for the ligand on that atom. It was relaxed by DFT, at a cutoff of 570 eV throughout, and no path to it was calculated. This record's doubts don't cover that form.", "eV": {"r²SCAN+rVV10": 1.08, "rev-vdW-DF2": 1.05, "RPBE": 1.33, "HSE06-D3(BJ)": 0.99, "ωB97M-V": 1.05}, "agreement": "The slab's 4 methods with dispersion agree on the sign, and span 0.09 eV, or 8% of r²SCAN+rVV10's value. RPBE, without dispersion, has the same sign as r²SCAN+rVV10."}], "rate_constants": {"about": "log₁₀ of rates in s⁻¹ over one saddle at one site, by harmonic transition-state theory. Each takes its method's energies, and r²SCAN+rVV10's quantum vibrations of the atoms that the zero-point terms cover, with those under 50 cm⁻¹ raised to that. The spread is that of the methods with dispersion. It isn't the whole error, since tunnelling, other paths, anharmonic motion and the other atoms' entropy are left out. None is given where a barrier is too low for the theory, or from a molecule that the method binds by under 3kT. They haven't been checked against measurements, and aren't rates of growth or etching.", "tables": [{"of": "From the path's start over the saddle. The molecule can desorb instead, so this doesn't rank gases by how readily they react. The products lie above this saddle, so the whole step can be far slower.", "rates": [{"celsius": 150, "log10_per_second": {"r²SCAN+rVV10": -5.9, "HSE06-D3(BJ)": -6.5, "rev-vdW-DF2": -5.2, "RPBE": null, "ωB97M-V": -7.2}, "spread_in_decades": 2.0}, {"celsius": 250, "log10_per_second": {"r²SCAN+rVV10": -2.3, "HSE06-D3(BJ)": -2.7, "rev-vdW-DF2": -1.7, "RPBE": null, "ωB97M-V": -3.3}, "spread_in_decades": 1.6}, {"celsius": 350, "log10_per_second": {"r²SCAN+rVV10": 0.2, "HSE06-D3(BJ)": -0.2, "rev-vdW-DF2": 0.7, "RPBE": null, "ωB97M-V": -0.6}, "spread_in_decades": 1.3}]}, {"of": "Backwards from the path's end over the saddle. The molecule can desorb instead, so this doesn't rank gases by how readily they react.", "rates": [{"celsius": 150, "log10_per_second": {"r²SCAN+rVV10": 10.1, "HSE06-D3(BJ)": 9.0, "rev-vdW-DF2": 9.8, "RPBE": null, "ωB97M-V": 10.6}, "spread_in_decades": 1.6}, {"celsius": 250, "log10_per_second": {"r²SCAN+rVV10": 10.5, "HSE06-D3(BJ)": 9.6, "rev-vdW-DF2": 10.2, "RPBE": null, "ωB97M-V": 10.9}, "spread_in_decades": 1.3}, {"celsius": 350, "log10_per_second": {"r²SCAN+rVV10": 10.7, "HSE06-D3(BJ)": 9.9, "rev-vdW-DF2": 10.5, "RPBE": null, "ωB97M-V": 11.0}, "spread_in_decades": 1.1}]}]}, "notes": ["The potential also found a route to the products apart with no saddle, whose top it puts at +1.0 eV, so the gas may be able to leave without crossing this one.", "The bond Ga109–F97 is already made at the path's start, so the reagent is chemically bound there, and any barrier to that bond's forming is unknown."], "states": {"about": "All of these are r²SCAN+rVV10's, unless a key names another method. An atom's number is its place in the cell, and a bonded neighbour is any atom within about 1.3 times the sum of the covalent radii, which at a saddle can be a mere contact. Energies count from the surface before the step, with any arriving gas far away. An imaginary wavenumber is from DFT's curvature along a direction that the optimiser's model gave, so its size is a lower limit. A slab's gap and edges are those of the whole thin slab at its k-points, surface states and underside included, so they aren't the material's own. Where a molecule has no bound empty level, its LUMO is a state of its box. The dipole is the whole cell's, and is positive where its positive end is on top.", "in_order": [{"state": "the surface before the step", "is": "a minimum", "bonded_neighbours_Å": {"La27": "9 F at 2.37 to 2.97", "F97": "La22 2.37, La5 2.42"}, "bader_charges_e": {"La27": 2.39, "F97": -0.79}, "gap_eV": {"r²SCAN+rVV10": 6.93, "HSE06-D3(BJ)": 9.03}, "band_edges_from_the_vacuum_eV": {"r²SCAN+rVV10": {"highest_filled": -8.97, "lowest_empty": -2.04}, "HSE06-D3(BJ)": {"highest_filled": -10.03, "lowest_empty": -1.0}}, "dipole_e_Å": 0.01}, {"state": "the arriving gas", "is": "a molecule of GaC₆H₁₈N₃", "lengths_Å": {"Ga109–N128": 1.81}, "bonded_neighbours_Å": {"Ga109": "N110 1.81, N119 1.81, N128 1.81", "N128": "C129 1.44, C130 1.44, Ga109 1.81"}, "bader_charges_e": {"Ga109": 1.65, "N128": -1.27}, "homo_lumo_gap_eV": {"r²SCAN+rVV10": 4.29, "HSE06-D3(BJ)": 4.8}}, {"state": "the path's start", "is": "a minimum", "energy_eV": -1.86, "lengths_Å": {"N128–La27": 2.85, "Ga109–F97": 1.95, "Ga109–N128": 1.92}, "bonded_neighbours_Å": {"La27": "9 F at 2.41 to 2.99, N128 2.85", "F97": "Ga109 1.95, La5 2.45, La22 2.60", "Ga109": "N119 1.84, N128 1.92, N110 1.92, F97 1.95", "N128": "C130 1.47, C129 1.48, Ga109 1.92, La27 2.85"}, "bader_charges_e": {"La27": 2.37, "F97": -0.8, "Ga109": 1.74, "N128": -1.22, "sum over the atoms from the gas": 0.09}, "gap_eV": {"r²SCAN+rVV10": 2.95, "HSE06-D3(BJ)": 4.49}, "dipole_e_Å": 0.26, "other_bonds_since_the_reactants": "La22–N110 formed"}, {"state": "the saddle", "is": "a saddle", "energy_eV": -0.21, "lengths_Å": {"N128–La27": 2.46, "Ga109–F97": 1.9, "Ga109–N128": 3.04}, "angles_deg": {"Ga109–N128–La27": 105, "N128–Ga109–F97": 61}, "imaginary_wavenumber_per_cm": 69, "bonded_neighbours_Å": {"La27": "8 F at 2.45 to 3.06, N128 2.46", "F97": "Ga109 1.90, La5 2.48, La22 2.62, La27 3.06", "Ga109": "N119 1.81, N110 1.88, F97 1.90, F96 2.05", "N128": "C129 1.45, C130 1.46, La27 2.46"}, "bader_charges_e": {"La27": 2.31, "F97": -0.79, "Ga109": 1.8, "N128": -1.17}, "gap_eV": {"r²SCAN+rVV10": 2.59, "HSE06-D3(BJ)": 4.08}, "dipole_e_Å": 0.25, "other_bonds_since_the_reactants": "La22–N110 and F96–Ga109 formed, and La15–F36 and La27–F84 parted"}, {"state": "the path's end", "is": "a minimum", "energy_eV": -0.36, "lengths_Å": {"N128–La27": 2.31, "Ga109–F97": 1.92, "Ga109–N128": 4.09}, "bonded_neighbours_Å": {"La27": "N128 2.31, F98 2.46, F86 2.47, F85 2.48, F87 2.52, F99 2.52, F83 2.60, F75 2.80", "F97": "Ga109 1.92, La5 2.54, La22 2.64", "Ga109": "N119 1.80, N110 1.88, F96 1.91, F97 1.92", "N128": "C129 1.44, C130 1.45, La27 2.31"}, "bader_charges_e": {"La27": 2.28, "F97": -0.79, "Ga109": 1.83, "N128": -1.19}, "gap_eV": {"r²SCAN+rVV10": 2.27, "HSE06-D3(BJ)": 3.81}, "dipole_e_Å": 0.22, "other_bonds_since_the_reactants": "La22–N110 and F96–Ga109 formed, and La15–F36 and La27–F84 parted"}, {"state": "the surface after the step", "is": "a minimum", "lengths_Å": {"N128–La27": 2.66}, "bonded_neighbours_Å": {"La27": "8 F at 2.43 to 2.78, N128 2.66", "N128": "C130 1.46, C129 1.47, La22 2.64, La27 2.66"}, "bader_charges_e": {"La27": 2.36, "N128": -1.2}, "gap_eV": {"r²SCAN+rVV10": 3.41, "HSE06-D3(BJ)": 5.1}, "band_edges_from_the_vacuum_eV": {"r²SCAN+rVV10": {"highest_filled": -5.34, "lowest_empty": -1.93}, "HSE06-D3(BJ)": {"highest_filled": -5.95, "lowest_empty": -0.85}}, "dipole_e_Å": 0.19, "other_bonds_since_the_reactants": "La5–H133, La22–N128 and La22–C130 formed"}, {"state": "the leaving gas", "is": "a molecule of GaC₄H₁₂N₂F", "lengths_Å": {"Ga109–F97": 1.76}, "bonded_neighbours_Å": {"F97": "Ga109 1.76", "Ga109": "F97 1.76, N119 1.79, N110 1.79"}, "bader_charges_e": {"F97": -0.75, "Ga109": 1.75}, "homo_lumo_gap_eV": {"r²SCAN+rVV10": 4.15, "HSE06-D3(BJ)": 4.94}}]}, "structures": {"about": "Positions in Å of the reacting groups and the atoms that hold them, with the vacuum along +z. The minima and saddles are r²SCAN+rVV10's. The slab is periodic in its plane, so two bonded atoms may be printed a cell apart.", "the path's start": "La5 2.08 6.08 14.40; La22 6.17 5.99 14.58; La27 4.07 2.30 14.61; F96 5.64 8.05 15.74; F97 3.96 5.48 15.85; Ga109 4.47 4.82 17.61; N110 6.33 5.15 17.28; C111 7.09 3.98 17.74; C112 6.82 6.31 18.04; H113 6.84 3.10 17.13; H114 6.87 3.72 18.78; H115 8.16 4.16 17.66; H116 7.88 6.47 17.82; H117 6.72 6.17 19.13; H118 6.27 7.21 17.76; N119 3.53 5.90 18.78; C120 3.21 5.45 20.11; C121 3.62 7.34 18.70; H122 3.21 4.36 20.17; H123 2.20 5.79 20.41; H124 3.91 5.82 20.87; H125 4.36 7.76 19.41; H126 2.65 7.80 18.94; H127 3.89 7.66 17.69; N128 3.75 3.07 17.34; C129 2.30 3.13 17.64; C130 4.31 1.96 18.14; H131 2.12 3.20 18.72; H132 1.81 2.22 17.29; H133 1.83 4.00 17.17; H134 4.14 2.11 19.22; H135 5.37 1.84 17.96; H136 3.82 1.02 17.86", "the saddle": "La5 1.98 6.10 14.38; La22 6.21 5.98 14.42; La27 4.11 2.48 14.87; F96 5.19 7.66 16.13; F97 3.98 5.43 15.69; Ga109 4.70 6.07 17.32; N110 6.50 5.52 17.16; C111 6.80 4.20 17.73; C112 7.39 6.50 17.79; H113 6.18 3.44 17.27; H114 6.62 4.17 18.81; H115 7.85 3.97 17.56; H116 8.43 6.26 17.53; H117 7.31 6.50 18.89; H118 7.18 7.51 17.44; N119 3.54 6.56 18.62; C120 3.62 5.81 19.86; C121 3.13 7.94 18.82; H122 3.97 4.79 19.67; H123 2.63 5.74 20.32; H124 4.29 6.28 20.60; H125 3.80 8.49 19.50; H126 2.12 7.95 19.27; H127 3.07 8.46 17.87; N128 3.68 3.21 17.18; C129 2.31 3.60 17.48; C130 4.03 2.13 18.10; H131 2.17 3.84 18.54; H132 1.58 2.79 17.26; H133 2.00 4.48 16.92; H134 3.99 2.46 19.15; H135 5.04 1.75 17.91; H136 3.34 1.27 18.02", "the path's end": "La5 2.09 6.08 14.41; La22 6.21 5.97 14.46; La27 4.08 2.38 14.86; F96 5.36 8.10 16.05; F97 4.06 5.73 15.97; Ga109 4.84 6.81 17.36; N110 6.49 5.92 17.23; C111 6.50 4.57 17.82; C112 7.61 6.70 17.78; H113 5.63 4.00 17.48; H114 6.50 4.60 18.92; H115 7.41 4.05 17.51; H116 8.55 6.23 17.50; H117 7.57 6.75 18.88; H118 7.60 7.72 17.39; N119 3.95 7.45 18.79; C120 4.07 6.71 20.03; C121 2.80 8.33 18.76; H122 4.94 6.06 20.02; H123 3.19 6.09 20.23; H124 4.18 7.40 20.88; H125 2.84 9.01 19.63; H126 1.85 7.78 18.81; H127 2.79 8.94 17.86; N128 3.70 2.89 17.08; C129 2.68 3.71 17.67; C130 4.13 1.92 18.07; H131 3.06 4.34 18.51; H132 1.86 3.11 18.11; H133 2.22 4.39 16.95; H134 4.56 2.41 18.97; H135 4.90 1.26 17.67; H136 3.30 1.30 18.43"}, "run_times": ["search for a molecule's low forms with the learned potential OrbMol-v2, 2 runs (20 to 28 atoms): 96 to 105 s each on 8 vCPUs (AMD EPYC, Intel Xeon).", "search for the step's paths with the learned potential PET-MAD and D3(BJ) (136 atoms): 7,601 s on 16 vCPUs (AMD EPYC).", "r²SCAN+rVV10 relaxation, with the learned potential PET-MAD choosing the steps, 10 runs (108 to 136 atoms): 36 to 339 s each on 16 vCPUs (AMD EPYC, Intel Xeon).", "r²SCAN+rVV10 single point, with a search for lower electronic states, 13 runs (108 to 136 atoms): 63 to 504 s each on 16 vCPUs (AMD EPYC, AMD EPYC 9755, Intel Xeon).", "r²SCAN+rVV10 relaxation of a molecule in the DFT code, with the learned potential PET-MAD choosing the steps (28 atoms): 31 s on 16 vCPUs (AMD EPYC).", "r²SCAN+rVV10 single point of a molecule in the DFT code, with a search for lower electronic states, 3 runs (20 to 28 atoms): 36 to 55 s each on 16 vCPUs (AMD EPYC, Intel Xeon).", "r²SCAN+rVV10 search for saddles and their ends in the DFT code, with the learned potential PET-MAD choosing the steps (136 atoms): 736 s on 16 vCPUs (AMD EPYC).", "r²SCAN+rVV10 relaxation of a molecule in the DFT code, with the learned potential PET-MAD choosing the steps, 2 runs (20 atoms): 36 to 63 s each on 8 vCPUs (AMD EPYC, Intel Xeon).", "r²SCAN+rVV10 single point of a molecule in the DFT code, with a search for lower electronic states, 2 runs (20 atoms): 37 to 82 s each on 8 vCPUs (AMD EPYC, AMD EPYC 9755).", "rev-vdW-DF2 single point of a molecule in the DFT code, with a search for lower electronic states, 3 runs (20 to 28 atoms): 24 to 44 s each on 16 vCPUs (AMD EPYC, Intel Xeon).", "RPBE single point of a molecule in the DFT code, with a search for lower electronic states, 3 runs (20 to 28 atoms): 15 to 16 s each on 16 vCPUs (AMD EPYC).", "HSE06-D3(BJ) single point of a molecule in the DFT code, with a search for lower electronic states, 3 runs (20 to 28 atoms): 10 to 15 s each on one H200.", "ωB97M-V single point of a molecule in the DFT code, with a search for lower electronic states, 3 runs (20 to 28 atoms): 16 to 29 s each on one H200.", "rev-vdW-DF2 single point of a molecule in the DFT code, with a search for lower electronic states (20 atoms): 41 s on 8 vCPUs (Intel Xeon).", "RPBE single point of a molecule in the DFT code, with a search for lower electronic states (20 atoms): 27 s on 8 vCPUs (Intel Xeon).", "HSE06-D3(BJ) single point of a molecule in the DFT code, with a search for lower electronic states (20 atoms): 11 s on one H100.", "ωB97M-V single point of a molecule in the DFT code, with a search for lower electronic states (20 atoms): 18 s on one H100.", "rev-vdW-DF2 single point, with a search for lower electronic states, 3 runs (108 to 116 atoms): 46 to 74 s each on 16 vCPUs (AMD EPYC).", "RPBE single point, with a search for lower electronic states, 3 runs (108 to 116 atoms): 44 to 60 s each on 16 vCPUs (AMD EPYC).", "HSE06-D3(BJ) single point, with a search for lower electronic states (108 atoms): 15 s on one H200.", "ωB97M-V single point, with a search for lower electronic states, 2 runs (108 atoms): 28 to 36 s each on one H200.", "rev-vdW-DF2 single points on 4 structures in the DFT code, with a search for lower electronic states (136 atoms): 541 s on 16 vCPUs (AMD EPYC 9755).", "RPBE single points on 4 structures in the DFT code, with a search for lower electronic states (136 atoms): 388 s on 16 vCPUs (AMD EPYC 9755).", "HSE06-D3(BJ) single points on 4 structures in the DFT code, with a search for lower electronic states (136 atoms): 75 s on one H100.", "ωB97M-V single points on 4 structures in the DFT code, with a search for lower electronic states (136 atoms): 144 s on one H100.", "r²SCAN+rVV10 force constants by finite differences in the DFT code, 6 runs (28 to 136 atoms): 623 to 2,107 s each on 16 vCPUs (AMD EPYC 9755, Intel Xeon, Intel Xeon 6975P-C).", "r²SCAN+rVV10 force constants by finite differences in the DFT code (20 atoms): 631 s on 8 vCPUs (Intel Xeon).", "search for bound states with the learned potential PET-MAD and D3(BJ) (136 atoms): 436 s on 16 vCPUs (Intel Xeon).", "HSE06-D3(BJ) single point, with a search for lower electronic states (108 atoms): 15 s on one H100.", "search for low forms with the learned potential PET-MAD and D3(BJ) (116 atoms): 1,754 s on 16 vCPUs (AMD EPYC).", "HSE06-D3(BJ) single point, with a search for lower electronic states (116 atoms): 546 s on 16 vCPUs (Intel Xeon).", "ωB97M-V single point, with a search for lower electronic states (116 atoms): 1,296 s on 16 vCPUs (AMD EPYC).", "r²SCAN+rVV10 relaxation of a molecule in the DFT code, with the learned potential OrbMol-v2 choosing the steps, 2 runs (20 to 28 atoms): 26 to 39 s each on 16 vCPUs (AMD EPYC)."]}